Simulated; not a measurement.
{"material": "amorphous SiO₂/largely crystalline HfO₂ with an oxide layer of 50% Gd and 50% Ti", "family": "dipole layers between amorphous silica and largely crystalline hafnia", "design": {"dopant": "Gd", "codopant": "Ti", "share": 50}, "added_cations_1e14_per_cm2": {"Gd": 3.63, "Ti": 3.63}, "method": "Learned potentials made this structure. NEP89 quenched the two films, and PET-MAD relaxed them, and then, with every mass set to 25 u, melted the middle of the stack at 5000 K, held it at 3200 K for 4.5 ps, cooled it to 1400 K in 9 ps and then to 100 K, and relaxed it. r²SCAN in VASP at 420 eV (PAW, Γ point, dipole correction) then relaxed it for up to 12 steps, towards 0.12 eV/Å. Atoms tagged 0 stayed where the potentials put them, and those tagged 2 moved as one body. A threshold shift is the vacuum step of a blank, which is the same stack with a layer of HfO₂, less this stack's. The learned potential is poor for open 4f shells, so it melted Y in place of Gd, and only the DFT relaxation tells the two apart. There Gd is trivalent, with its 4f electrons held in the core, so their levels are left out of the gap. Our DFT code has no PAW file of Eu, Gd or Yb with 4f in the core, so VASP calculated these cells. The undoped ones are our DFT code's.", "check_against_measurements": "This method missed its check: for six elements, differences between mean shifts were 0.32 V off, where 0.25 was allowed and predicting no change gives 0.44. That supports a large change's direction, and not its size. The other quantities are unchecked. Measured with Gd alone, in other stacks: about −0.35 V from a cap of unknown dose, though +0.11 V without the gate's silicon overlayer (Caraveo-Frescas et al., Applied Physics Letters, 2012). Measured with Ti alone, in other stacks: about +0.25 V for 1 nm of its oxide (Maeng et al., Applied Physics Letters 96, 082905, 2010).", "limits": "There is no silicon channel, gate metal or fixed charge, and the layer was put at the interface by hand. The potentials have no explicit long-range electrostatics. PET-MAD's energies favour large dipoles more than r²SCAN's do, so it probably exaggerates differences between layers. The slab's free faces can set its gap. The melt's height is fixed by an assumed volume for each oxide, which the added thickness mostly repeats.", "note": "This is one small glass. Its step scatters from glass to glass by 0.6 to 1.2 V, depending on the layer, so only the mean of many is a prediction. A state's shares are of its weight inside VASP's PAW spheres, and another division would give other shares.", "zero_of_the_shifts": "The blank only adds HfO₂ to HfO₂, which should shift nothing, yet its vacuum step lies 0.26 ± 0.05 V from that of the stack with no layer, for an unknown cause. So the zero of these shifts is unsure by about that much, and those from the blank were mostly more negative than the measured ones.", "threshold_shift_of_all_cells_V": {"mean": -0.309, "standard_error": 0.072, "cells": 126, "mean_from_the_stack_with_no_layer": -0.04}, "r2SCAN": {"vacuum_step_hafnia_less_silica_eV": -1.155, "slab_gap_eV": 3.19, "highest_filled_state_shares": {"O": 0.89, "Si": 0.0, "Hf": 0.09, "Gd": 0.01, "Ti": 0.01}, "lowest_empty_state_shares": {"O": 0.09, "Si": 0.0, "Hf": 0.0, "Gd": 0.05, "Ti": 0.85}, "threshold_shift_V": -0.389, "largest_force_left_eV_per_angstrom": 0.19, "dopants": {"Gd": {"effective_coordination_number": 4.9, "oxygen_bond_angstrom": 2.254, "share_of_its_oxygens_on_Si": 0.41, "share_of_its_oxygens_on_Hf": 0.35}, "Ti": {"effective_coordination_number": 3.87, "oxygen_bond_angstrom": 1.843, "share_of_its_oxygens_on_Si": 0.19, "share_of_its_oxygens_on_Hf": 0.5}}, "Si_O_Si_bridges": 43, "oxygens_on_one_Si": 10, "O_O_bonds": 0}, "structure_from_the_learned_potentials": {"cell_angstrom": [10.5, 10.5, 29.0], "elements": "O Si Si Si O O O Si O O O O O O O Si O O Si Si O O Si O O Si O O Si O Si O Si O Si O O O Si O O O O O Si Si O O O Si O O O O Si O O Si O O O O O Si O Si O Si Si Si O O O O O Hf O Hf O O Hf Hf Hf Hf Hf O O O Hf O O O O Hf O Hf O O O O O O O O O O O O O Hf O Hf Hf O Hf Hf O O O O Hf Hf O O O Hf O O Hf O Hf Hf Hf O O O Hf O O O O Hf O O O Gd Ti Gd Ti O O O Gd O O Ti Ti O O Gd O O O O O O", "tags": "1110101001101010110001001000111010000111111011110110101010000101001110101111211111112121212222212212122212221221222111112111222111222211221221211111111111111111111111", "positions_angstrom": [[2.521, 10.004, 11.603], [7.582, 9.168, 10.189], [1.665, 8.682, 11.479], [6.634, 8.382, 7.368], [7.772, 2.188, 11.959], [3.826, 2.789, 8.682], [6.334, 9.913, 13.935], [9.465, 2.589, 8.135], [0.504, 2.255, 7.671], [0.559, 8.629, 12.662], [0.866, 8.581, 10.079], [0.215, 10.23, 7.629], [6.534, 8.982, 11.407], [9.564, 5.928, 5.948], [8.277, 0.099, 10.35], [0.152, 10.073, 5.993], [2.781, 7.508, 11.587], [6.688, 5.588, 11.417], [8.408, 1.641, 5.698], [4.251, 2.934, 7.143], [5.741, 6.997, 7.369], [3.796, 0.924, 14.224], [5.97, 5.375, 7.29], [7.142, 5.053, 6.226], [4.518, 6.147, 10.076], [5.689, 0.572, 5.96], [8.088, 7.968, 6.824], [10.138, 7.206, 8.258], [2.307, 1.055, 11.176], [2.228, 4.995, 10.97], [5.74, 5.068, 10.16], [8.391, 1.663, 7.333], [4.789, 2.353, 9.96], [6.766, 9.087, 8.81], [2.854, 0.858, 6.006], [1.548, 0.157, 5.334], [4.211, 0.313, 5.29], [1.36, 1.038, 9.838], [10.177, 7.495, 9.846], [1.471, 5.77, 13.332], [5.109, 3.729, 10.767], [10.133, 0.175, 14.202], [3.845, 1.459, 10.864], [4.683, 4.481, 6.843], [8.693, 7.363, 14.574], [6.74, 8.692, 12.977], [6.486, 4.812, 13.84], [10.382, 4.066, 12.129], [3.076, 2.492, 6.081], [0.862, 5.264, 11.868], [0.014, 6.311, 10.906], [6.43, 4.784, 8.726], [8.704, 8.02, 10.236], [9.149, 4.119, 7.739], [5.83, 5.845, 12.838], [2.651, 0.53, 7.616], [4.202, 5.635, 12.642], [9.586, 7.378, 6.725], [9.504, 0.503, 5.3], [8.792, 3.213, 5.3], [6.974, 1.133, 5.11], [6.284, 1.725, 9.753], [6.045, 9.573, 6.455], [7.791, 1.639, 10.455], [5.433, 1.809, 6.997], [8.686, 4.574, 6.245], [8.99, 2.448, 9.673], [0.345, 9.183, 14.17], [3.387, 6.066, 11.242], [1.196, 0.878, 8.25], [1.671, 1.842, 12.394], [10.424, 8.464, 5.828], [8.426, 2.585, 20.207], [2.978, 4.905, 17.856], [6.833, 0.378, 18.95], [2.993, 6.201, 14.656], [10.172, 1.246, 22.075], [3.175, 4.001, 19.77], [4.917, 7.944, 20.297], [6.782, 2.93, 18.049], [5.07, 1.466, 18.376], [10.1, 4.123, 19.652], [10.282, 8.915, 19.684], [6.556, 9.003, 19.696], [6.672, 5.026, 23.464], [1.414, 5.134, 19.84], [4.923, 8.978, 23.828], [4.998, 2.485, 20.136], [4.924, 7.61, 22.358], [5.832, 7.378, 13.293], [3.168, 3.775, 21.878], [6.672, 6.493, 22.069], [10.175, 3.775, 21.881], [10.172, 5.024, 23.466], [3.17, 1.246, 22.072], [8.424, 1.554, 18.432], [4.919, 3.728, 23.828], [1.425, 8.974, 23.83], [4.904, 5.022, 19.819], [10.171, 6.494, 22.073], [4.309, 10.318, 19.129], [1.424, 3.727, 23.84], [1.421, 0.917, 23.89], [8.422, 0.92, 23.889], [4.168, 7.647, 15.53], [8.418, 6.172, 23.887], [6.679, 3.773, 21.88], [4.923, 0.918, 23.882], [2.813, 8.117, 17.919], [4.922, 2.359, 22.357], [6.679, 9.022, 21.874], [1.211, 1.271, 18.64], [1.421, 7.609, 22.355], [1.421, 6.171, 23.887], [8.423, 7.611, 22.356], [1.366, 6.469, 18.202], [8.554, 1.036, 16.443], [8.265, 8.171, 13.208], [9.292, 2.985, 14.643], [1.458, 7.682, 20.211], [10.172, 10.271, 23.461], [3.158, 8.883, 19.803], [1.57, 10.203, 19.793], [7.486, 7.612, 15.595], [3.174, 6.495, 22.073], [6.674, 10.274, 23.46], [10.174, 9.023, 21.874], [8.371, 8.264, 20.146], [6.665, 4.141, 19.802], [8.366, 5.128, 19.752], [1.421, 2.362, 22.364], [8.424, 2.363, 22.362], [3.171, 10.27, 23.459], [8.427, 3.729, 23.839], [9.033, 5.798, 14.368], [6.213, 8.21, 17.955], [3.171, 5.023, 23.464], [6.676, 1.245, 22.07], [1.852, 9.384, 14.762], [4.924, 6.171, 23.89], [8.425, 8.977, 23.831], [3.102, 9.379, 16.403], [3.171, 9.022, 21.873], [1.39, 2.579, 20.239], [9.815, 0.179, 18.85], [1.676, 1.35, 14.427], [5.935, 7.305, 16.486], [8.42, 4.043, 12.78], [5.35, 0.693, 14.913], [10.49, 7.873, 18.081], [3.081, 2.426, 18.336], [4.895, 10.318, 16.486], [6.188, 3.868, 15.832], [10.378, 5.149, 17.769], [1.638, 6.239, 16.042], [8.573, 1.338, 14.752], [3.158, 3.561, 16.654], [4.0, 4.636, 15.301], [10.188, 2.64, 18.189], [0.009, 4.741, 15.667], [4.708, 2.411, 16.47], [6.771, 1.95, 14.697], [1.955, 0.452, 16.905], [1.648, 3.179, 15.722], [6.096, 5.646, 16.982], [10.041, 8.122, 15.061]]}, "structure_after_r2SCAN": {"cell_angstrom": [10.5, 10.5, 29.0], "elements": "O Si Si Si O O O Si O O O O O O O Si O O Si Si O O Si O O Si O O Si O Si O Si O Si O O O Si O O O O O Si Si O O O Si O O O O Si O O Si O O O O O Si O Si O Si Si Si O O O O O Hf O Hf O O Hf Hf Hf Hf Hf O O O Hf O O O O Hf O Hf O O O O O O O O O O O O O Hf O Hf Hf O Hf Hf O O O O Hf Hf O O O Hf O O Hf O Hf Hf Hf O O O Hf O O O O Hf O O O Gd Ti Gd Ti O O O Gd O O Ti Ti O O Gd O O O O O O", "tags": "1110101001101010110001001000111010000111111011110110101010000101001110101111211111112121212222212212122212221221222111112111222111222211221221211111111111111111111111", "positions_angstrom": [[2.226, 10.044, 11.822], [7.605, 9.15, 10.176], [1.524, 8.638, 11.521], [6.634, 8.382, 7.368], [7.752, 1.981, 11.942], [3.826, 2.789, 8.682], [6.679, 9.886, 14.025], [9.465, 2.589, 8.135], [0.504, 2.255, 7.671], [0.451, 8.39, 12.706], [0.709, 8.641, 10.129], [0.215, 10.23, 7.629], [6.652, 9.088, 11.478], [9.564, 5.928, 5.948], [8.382, 0.048, 10.217], [0.152, 10.073, 5.993], [2.689, 7.514, 11.428], [6.538, 5.608, 11.423], [8.408, 1.641, 5.698], [4.251, 2.934, 7.143], [5.741, 6.997, 7.369], [3.744, 0.54, 14.118], [5.97, 5.375, 7.29], [7.142, 5.053, 6.226], [4.385, 6.003, 10.032], [5.689, 0.572, 5.96], [8.088, 7.968, 6.824], [10.138, 7.206, 8.258], [2.295, 1.048, 11.166], [2.127, 4.911, 10.939], [5.666, 5.001, 10.154], [8.391, 1.663, 7.333], [4.802, 2.246, 9.93], [6.766, 9.087, 8.81], [2.854, 0.858, 6.006], [1.548, 0.157, 5.334], [4.211, 0.313, 5.29], [1.353, 1.007, 9.837], [10.115, 7.472, 9.841], [1.38, 5.724, 13.238], [5.142, 3.606, 10.766], [10.012, -0.096, 14.197], [3.86, 1.253, 10.757], [4.683, 4.481, 6.843], [8.562, 7.032, 14.663], [6.806, 8.615, 13.01], [6.308, 4.916, 13.876], [10.19, 4.047, 12.094], [3.076, 2.492, 6.081], [0.742, 5.186, 11.814], [-0.017, 6.258, 10.827], [6.43, 4.784, 8.726], [8.618, 7.913, 10.228], [9.149, 4.119, 7.739], [5.677, 5.93, 12.827], [2.651, 0.53, 7.616], [4.061, 5.657, 12.628], [9.586, 7.378, 6.725], [9.504, 0.503, 5.3], [8.792, 3.213, 5.3], [6.974, 1.133, 5.11], [6.299, 1.627, 9.702], [6.045, 9.573, 6.455], [7.811, 1.553, 10.403], [5.433, 1.809, 6.997], [8.686, 4.574, 6.245], [8.972, 2.452, 9.668], [0.205, 8.904, 14.223], [3.253, 6.025, 11.204], [1.196, 0.878, 8.25], [1.794, 2.006, 12.335], [10.424, 8.464, 5.828], [8.204, 2.306, 20.114], [2.72, 4.638, 17.816], [6.595, 0.15, 18.921], [2.731, 5.987, 14.69], [9.913, 0.993, 21.989], [2.935, 3.75, 19.708], [4.662, 7.74, 20.229], [6.543, 2.672, 17.974], [4.845, 1.209, 18.302], [9.855, 3.864, 19.627], [10.035, 8.71, 19.605], [6.317, 8.779, 19.648], [6.413, 4.772, 23.378], [1.193, 4.88, 19.815], [4.664, 8.724, 23.742], [4.762, 2.215, 20.068], [4.664, 7.356, 22.272], [5.636, 7.496, 13.214], [2.908, 3.521, 21.792], [6.412, 6.24, 21.983], [9.916, 3.521, 21.795], [9.912, 4.77, 23.38], [2.91, 0.992, 21.986], [8.172, 1.307, 18.33], [4.66, 3.474, 23.742], [1.165, 8.72, 23.744], [4.655, 4.751, 19.774], [9.912, 6.24, 21.987], [4.026, 10.06, 18.965], [1.164, 3.474, 23.754], [1.162, 0.663, 23.804], [8.162, 0.667, 23.803], [3.975, 7.367, 15.552], [8.159, 5.918, 23.801], [6.42, 3.519, 21.794], [4.664, 0.665, 23.796], [2.6, 7.845, 17.875], [4.663, 2.106, 22.271], [6.42, 8.769, 21.789], [0.962, 1.028, 18.54], [1.162, 7.355, 22.269], [1.161, 5.917, 23.802], [8.163, 7.357, 22.27], [1.125, 6.246, 18.191], [8.153, 0.704, 16.352], [8.171, 7.74, 13.22], [9.104, 2.61, 14.584], [1.206, 7.454, 20.142], [9.912, 10.017, 23.375], [2.9, 8.658, 19.736], [1.319, 9.975, 19.701], [7.294, 7.335, 15.595], [2.914, 6.241, 21.987], [6.415, 10.02, 23.374], [9.915, 8.77, 21.788], [8.127, 8.044, 20.062], [6.413, 3.871, 19.728], [8.109, 4.843, 19.758], [1.162, 2.108, 22.278], [8.164, 2.11, 22.276], [2.912, 10.017, 23.374], [8.168, 3.475, 23.753], [8.907, 5.454, 14.584], [5.961, 8.034, 17.899], [2.911, 4.769, 23.378], [6.416, 0.991, 21.984], [1.724, 9.06, 14.814], [4.664, 5.917, 23.804], [8.166, 8.724, 23.745], [2.982, 9.15, 16.424], [2.912, 8.769, 21.787], [1.094, 2.319, 20.136], [9.589, -0.024, 18.756], [1.58, 1.076, 14.234], [5.734, 7.029, 16.488], [8.248, 3.874, 12.848], [5.27, 0.514, 14.906], [10.297, 7.688, 18.014], [2.868, 2.177, 18.285], [4.791, 10.105, 16.446], [5.944, 3.718, 15.758], [10.068, 4.998, 17.888], [1.354, 5.869, 16.04], [8.281, 0.981, 14.64], [2.952, 3.292, 16.606], [3.765, 4.395, 15.25], [9.926, 2.444, 18.003], [-0.271, 4.216, 15.9], [4.501, 2.137, 16.381], [6.547, 1.892, 14.559], [1.817, 0.178, 16.895], [1.474, 2.807, 15.677], [5.92, 5.395, 17.1], [9.878, 7.863, 15.11]]}, "run_times": ["melt and quench of 2 cells with the learned potential PET-MAD, 64 runs (166 atoms): 3,699 to 5,642 s each on 4 vCPUs (AMD EPYC).", "r²SCAN relaxation in VASP, 128 runs (166 atoms): 1,316 to 18,866 s each on 16 vCPUs (AMD EPYC, Intel Xeon).", "HSE06 single point in VASP, 4 runs (166 atoms): 1,279 to 2,992 s each on 16 vCPUs (AMD EPYC, Intel Xeon)."]}